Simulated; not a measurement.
{"formula": "AuAsOS", "space_group": "P2_1", "property": "point defect", "of": {"defect": "As vacancy", "site_is_one_of": [["As", "2a", 0.0335, 0.7502, 0.5926], ["As", "2a", 0.452, 0.3899, 0.7046]]}, "method": {"name": "r²SCAN supercell at one k-point, searched from several starting structures in PBEsol, corrected for its size, and set against HSE06's band edges", "program": "VASP 6.6.1, with our DFT code for the band edges and the permittivity, and pydefect 0.10.1 for the correction"}, "notes": ["Charges from +1 to −3 were calculated, in a supercell of 64 atoms whose images lie 11.3 Å apart. There, at one mean-value k-point, away from Γ, VASP relaxed 20 defect structures with PBEsol, and then, with r²SCAN, the best at each charge that the defect held. A relaxation stops, often at its first step in the second functional, once it is predicted to gain under 4 meV more in the first or 8 meV in the second, and that gain is counted. One that runs out of steps may have up to 50 meV left. The size correction (after Kumagai and Oba) uses a static permittivity of 6.1 to 8.6 by axis.", "The band edges are HSE06's, by our DFT code, 2.9 eV apart. Aligned by the mean electrostatic potential, HSE06's valence-band top lies 0.32 eV below r²SCAN's, and its conduction-band bottom 0.25 eV above r²SCAN's, whose gap is 2.29 eV with the supercell's settings. These values leave out spin–orbit coupling, which narrows the ground state's gap by 0.14 eV. Unless it is said below, a deep level stays put while those edges move, so its depth changes by that edge's shift.", "Only the nearest neighbours are listed, so longer bonds may be left out.", "The remaining notes are on the crystal's structure and ground state.", "In our tests on compounds of Rh, Ir, Pd, Pt or Au with oxygen or a halogen, the gap in r²SCAN was typically 30 to 50% narrower than HSE06's, which may itself be too wide.", "With spin–orbit coupling a gap in r²SCAN is usually too narrow, so it needn't be nearer the real one than the gap without."], "caution": "Some of these results are doubtful; see the notes after them.", "values": {"stable_charges": null, "transition_levels": null, "formation_energy_with_fermi_level_at_valence_band_top_eV": null, "formation_energy_with_fermi_level_in_mid_gap_eV": null}, "structure": {"cell": {"a": 6.607, "b": 4.559, "c": 12.325, "beta": 98.16}, "sites": [["Au", "2a", 0.0544, 0, 0.1866], ["Au", "2a", 0.3406, 0.2102, -0.0003], ["As", "2a", 0.0335, 0.7502, 0.5926], ["As", "2a", 0.452, 0.3899, 0.7046], ["O", "2a", 0.0804, -0.077, 0.466], ["O", "2a", 0.2971, 0.6286, 0.6151], ["S", "2a", 0.2229, 0.2003, 0.8141], ["S", "2a", 0.3598, 0.2465, 0.1874]], "relaxed_in": "r²SCAN", "starting_structure": "a calculated one from the Open Quantum Materials Database"}, "ground_state": {"method": "r²SCAN", "program": "our DFT code", "energy_above_hull_meV_per_atom": 65, "magnetic_order": "none"}, "notes_on_the_results": {"notes": ["The defect's levels aren't settled, since at a charge of −1 and −3 the whole cell rearranged. Started from the same rearrangement, the perfect supercell gains nothing that matters in PBEsol, so the rearrangement is the defect's own, and reaches too far for this cell.", "The study goes on without counting those runs of the defect, so none of the numbers below is settled. That leaves no calculated state at a charge of −3, though one there may be stable. It may lie far lower, so any formation energy below may be far too high, and any charge beyond those that were calculated is a guess. As the Fermi level rises through the gap, the defect's charge goes from +1 to 0, then −1. (+1/0) isn't settled: it comes out 0.46 eV above the valence-band top and 2.40 eV below the conduction-band bottom, but would move towards the trapped hole's level by as much as that one is too deep. The crossing (+1/−1) doesn't depend on that, and lies 0.77 eV above the valence-band top. (0/−1) lies 1.08 eV above the valence-band top and 1.78 eV below the conduction-band bottom: its hole traps itself on a single S (one with 2 Au neighbours). That comes from the closed shell's own orbital, counted from the band edge, which avoids the self-interaction that spreads such a carrier. This level moves with that edge, so HSE06's shift is no part of its depth. In our tests a carrier that spreads this far over its neighbours came out 0.2 to 0.3 eV too deep in a cell of the usual size.", "At a charge of −1, one O atom nearby moves 1.5 Å, and then has 2 As at 1.76 to 1.94 Å, while 2 other O atoms move 0.9 to 1.3 Å, and two O have formed a bond of 1.46 Å. At a charge of +1, one O atom nearby moves 2.1 Å, and then has 2 As at 1.75 to 1.86 Å, while one other O atom moves 1.3 Å, and two O have formed a bond of 1.47 Å. At a charge of 0 the defect has the trapped hole. 38% of its orbital is on one S, with 23% in all on two Au and 9% on one As nearby. The S's 2 bonds to Au, of 2.28 Å, shorten by 0.03 Å.", "Formation energy, not settled: 4.05 eV with the Fermi level in mid-gap (3.94 eV at the valence-band top and 2.62 eV at the conduction-band bottom), under the conditions of growth that favour the defect most, with a chemical potential, counted from the element at 0 K, of −0.24 eV for As, in equilibrium with solid AuS from our own calculations and solid Au₂AsS₂ from our own calculations. These energies put the crystal 65 meV per atom above its competing phases of other formulas, so it is taken as level with them, which narrows the chemical potentials' range or fixes them.", "At a charge of 0 the defect can capture an electron from the conduction-band bottom, which frees 1.78 eV. Its luminescence isn't settled, since its levels aren't, so these numbers are only for information. The atoms then move, by 6.3 amu^½ Å in mass-weighted distance, and give 0.31 eV to phonons, so the emission peaks at 1.48 eV. Of that relaxation, 0.14 eV is the correction for the cell's size, mostly for the ions' polarisation beyond it. The motion and its forces are only those within the cell. By the forces that set off that motion, the phonons' mean energy is 49 meV, and so the Huang–Rhys factor is 6.3. That makes the band 0.29 eV wide at half its height in the cold, and 0.33 eV at 300 K. The two states' parabolas cross 1.8 eV up, which is the classical barrier to capture without light. Any error in HSE06's gap passes into these energies.", "At a charge of +1, −1 and −3 at least one starting structure didn't settle, or rearranged the whole cell, and is left out. It didn't settle on every site, so a lower one may have been missed. At a charge of −1 or above, the vacancy's holes can bond the anions around it in many ways. So further starting structures brought those anions together, or moved one towards the empty site. The most promising new structures, if any, were also relaxed in r²SCAN, and count where it finds them clearly lower. A still lower one isn't ruled out.", "These further numbers aren't settled. States at a charge of −1 and −3 aren't counted, since the whole cell rearranged. If they are counted, then by r²SCAN's own states, at +1, 0, −1 and −3, without the trapped one, (−1/−3) lies 1.41 eV below the conduction-band bottom. The formation energy in mid-gap is then 2.07 eV, under the conditions of growth that favour the defect most.", "The remaining notes are on the crystal's structure and ground state.", "The crystal's relaxation moved far from the starting structure."], "on_the_method": {"known_error": "This sort of defect wasn't checked systematically, but donors' levels deeper than 0.1 eV were 0.4 eV from measured ones on average, and anion vacancies' 0.6 eV; formation energies were 0.5 eV off for Schottky and Frenkel pairs, nearly all in halides, and a like calculation of neutral oxygen vacancies was 0.8 eV off."}}, "run_times": {"this_property": ["Our DFT code, r²SCAN single point (16 atoms, 32 k-points): 29 s on 4 vCPUs (Intel Xeon).", "Our DFT code, HSE06 single point with band energies (16 atoms, 32 k-points, bands at 6 k-points): 2.5 min on 16 vCPUs (AMD EPYC).", "Our DFT code, r²SCAN single point with band energies (16 atoms, 70 k-points, bands at 4 k-points): 69 s on 4 vCPUs (Intel Xeon).", "Our DFT code, r²SCAN DFPT Γ-point phonons, permittivity and Born charges with their ground state (16 atoms, 40 k-points, further k-points of its own for the field's response): 53 s on 16 vCPUs (AMD EPYC).", "pydefect, finite-size charge corrections, 28 runs: 2 to 4 s each on 4 vCPUs, summing to 73 s.", "Its runs, timed or not, include those on the perfect crystal, and any on an element, but not those behind its hull of competing phases."]}}